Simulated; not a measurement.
{"formula": "WSi2", "space_group": "I4/mmm", "property": "dilute substitutional solute", "of": {"solute": "Co"}, "method": {"name": "r²SCAN supercell, relaxed in a fixed cell and corrected for its strain", "program": "dft", "known_error": "In pure non-magnetic metals, plain r²SCAN missed 22 measured heats of solution by 0.13 eV on average and up to 0.5, 32 changes of volume by 0.6 Å³ and up to 3.8, with transition metals' the worst, and 18 bindings with a vacancy by 0.07 eV and up to 0.2, and all three heats at saturation were 0.3 to 0.7 eV too high; no compound was checked."}, "notes": ["One atom of Co took the place of one of W or Si in a supercell of 60 atoms that repeats every 10.2 Å, and the atoms were relaxed in the fixed cell. Each of two unlike sites was calculated.", "No site between the atoms was calculated. Each relaxation kept its starting symmetry, so a lower form with less would have been missed. Zero-point motion and the entropy of vibrations are left out.", "The values leave out spin–orbit coupling."], "caution": "The crystal's structure or ground state is in some doubt; see the notes after the results.", "values": {"replaces": "W", "heat_of_solution_from_its_element_eV": 0.76, "chemical_potential_of_the_replaced_atom_for_that_heat_from_its_element_eV": -0.94, "heat_of_solution_at_saturation_eV": 1.96, "change_of_volume_Å3_per_solute_atom": -2.7, "solute_moment_μB": 1.4}, "structure": {"cell": {"a": 3.212, "c": 7.803}, "sites": [["W", "2a", 0, 0, 0], ["Si", "4e", 0, 0, 0.3349]], "relaxed_in": "r²SCAN", "starting_structure": "a measured one from the Crystallography Open Database"}, "ground_state": {"method": "r²SCAN", "program": "dft", "energy_above_hull_meV_per_atom": 0, "magnetic_order": "none"}, "notes_on_the_results": {"notes": ["Its heat of solution on W is 0.76 eV, counted from ferromagnetic fcc Co (space group Fm-3m, lower in r²SCAN than its usual form). That is for the growth of the host that favours the solute most, with a chemical potential, counted from the element at 0 K, of −0.94 eV for W, in equilibrium with elemental Si. It would be 1.39 eV on Si, in the growth that favours each. So those differences aren't site preferences. In a growth in which the host is poorest in W, the Co prefers the site of W to that of Si by 1.09 eV. In a growth in which the host is poorest in Si, the Co prefers the site of Si to that of W by 0.28 eV. At saturation the heat on W is 1.96 eV, with chemical potentials, counted from the elements at 0 K, of −0.71 eV for Co and −0.44 eV for W, in equilibrium with solid CoSi₂ from the Materials Project. The higher that is, the less dissolves. r²SCAN puts the magnetic metal Co too low in energy beside many of its compounds, so a heat that is counted from it may be some tenths of an eV too high, above all where the solute loses its moment.", "Relaxing moves the nearest atoms: 10 Si by 0.02 Å inwards on average. By the cell's stress and the host's bulk modulus, each atom of Co would shrink the crystal by 2.7 Å³, or 20% of a mean atom's volume. The Co has a moment of 1.43 μB. A real solute's may fluctuate or be screened, which this calculation can't show, and its size and heat depend on it. The cell has a net moment of 1.80 μB, along the solute's.", "The remaining notes are on the crystal's structure and ground state.", "Learned potentials relaxed some other structures of this formula and put them higher, and DFT didn't calculate them, so one may still be lower."]}, "run_times": {"this_property": ["Choice of a supercell: 3 s on 16 vCPUs (AMD EPYC).", "r²SCAN single point (3 atoms, 4,000 k-points): 46 s on 4 vCPUs (Intel Xeon 6975P-C).", "r²SCAN single point, 6 runs: from 13 s (3 atoms, 4,000 k-points) to 2.9 min (60 atoms, 200 k-points, spin-polarised) on 16 vCPUs (AMD EPYC), summing to 7.0 min.", "r²SCAN relaxation in a fixed cell, 6 runs (60 atoms, 3×3×3 k-mesh): from 15 s (4 steps) to 71 s (spin-polarised, 5 steps) on 16 vCPUs (AMD EPYC), summing to 3.5 min.", "Together these used 2.9 vCPU-hours.", "Its runs, timed or not, include those on the perfect crystal, but not any shared ones behind its elements' energies and its competing phases."]}}